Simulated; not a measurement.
{"formula": "AlPO4", "space_group": "P3_121", "property": "point defect", "of": {"defect": "C on O's site", "site": ["O", "6c", 0.1557, 0.7413, 0.7833]}, "method": {"name": "r²SCAN supercell at one k-point, searched from several starting structures in PBEsol, corrected for its size, and set against HSE06's band edges", "program": "VASP 6.6.1, with our DFT code for the band edges and the permittivity, and pydefect 0.10.1 for the correction", "known_error": "Twenty-four acceptors' levels were 0.26 eV from measured ones on average, and mostly too deep; formation energies were 0.5 eV off for Schottky and Frenkel pairs, nearly all in halides, and a like calculation of neutral oxygen vacancies was 0.8 eV off."}, "notes": ["Each charge's spin was chosen at a k-point that splits degenerate levels, and in PBEsol unless another came close there, so a higher one may be the true one. Only the nearest neighbours are listed, so longer bonds may be left out.", "The remaining notes are on the crystal's structure and ground state.", "The gap in r²SCAN is typically 20 to 30% too narrow, by our tests."], "caution": "Some of these results are doubtful; see the notes after them.", "values": {"stable_charges": null, "transition_levels": null, "formation_energy_with_fermi_level_at_valence_band_top_eV": null, "formation_energy_with_fermi_level_in_mid_gap_eV": null}, "structure": {"cell": {"a": 4.952, "c": 10.972}, "sites": [["Al", "3a", 0.4658, 0, "1/3"], ["P", "3b", 0.4659, 0, "5/6"], ["O", "6c", 0.1229, 0.7069, 0.2694], ["O", "6c", 0.1557, 0.7413, 0.7833]], "relaxed_in": "r²SCAN", "starting_structure": "a measured one from the Crystallography Open Database"}, "ground_state": {"method": "r²SCAN", "program": "our DFT code", "energy_above_hull_meV_per_atom": 0, "magnetic_order": "none"}, "notes_on_the_results": {"notes": ["Charges from +4 to −2 were calculated, in a supercell of 72 atoms whose images lie 9.9 Å apart. There, at one mean-value k-point, away from Γ, VASP relaxed 25 defect structures with PBEsol, and then, with r²SCAN, the best at each charge that the defect held. A relaxation stops, often at its first step in the second functional, once it is predicted to gain under 4 meV more in the first or 8 meV in the second, and that gain is counted. One that runs out of steps may have up to 50 meV left. The size correction (after Kumagai and Oba) uses a static permittivity of 4.5. Of two sites it is on the one that is lowest at a charge of −2, by 1.12 eV in PBEsol. Its other charges were started only there, and on another site its levels may differ.", "The band edges are HSE06's, by our DFT code, 7.7 eV apart. Aligned by the mean electrostatic potential, HSE06's valence-band top lies 0.88 eV below r²SCAN's, and its conduction-band bottom 0.31 eV above r²SCAN's, whose gap is 6.53 eV with the supercell's settings. Unless it is said below, a deep level stays put while those edges move, so its depth changes by that edge's shift.", "The defect's levels aren't settled, since at a charge of +4, +3 and +2 the whole cell rearranged. Started from the same rearrangement, the perfect supercell gains nothing that matters in PBEsol, so the rearrangement is the defect's own, and reaches too far for this cell.", "The study goes on without counting those runs of the defect, so none of the numbers below is settled. That leaves no calculated state at a charge of +4 and +3, though one there may be stable. It may lie far lower, so any formation energy below may be far too high, and any charge beyond those that were calculated is a guess. As the Fermi level rises through the gap, the defect's charge goes from +2 to 0, then −1, then −2. (+2/0) lies 1.43 eV above the valence-band top and 6.28 eV below the conduction-band bottom. It takes more than one electron at once (negative U), and there the charge +1 lies 0.37 eV higher. (0/−1) lies 4.51 eV above the valence-band top and 3.20 eV below the conduction-band bottom. (−1/−2) lies 5.47 eV above the valence-band top and 2.24 eV below the conduction-band bottom.", "At a charge of −2, it has 1 P at 1.64 Å and 2 Al at 1.86 to 1.88 Å, where O had 1 P at 1.53 Å and 1 Al at 1.74 Å, and lies 0.4 Å off the site, and one Al atom has moved 1.3 Å towards the defect's site. At a charge of −1, with one unpaired electron and 76% of the atoms' spin on one C, it has 1 P at 1.71 Å and 2 Al at 1.94 to 2.01 Å, where O had 1 P at 1.53 Å and 1 Al at 1.74 Å, and lies 0.5 Å off the site, and one Al atom has moved 1.1 Å towards the defect's site. At a charge of 0, with two unpaired electrons and 81% of the atoms' spin on one C, it has 1 P at 1.71 Å and 1 Al at 1.92 Å, where O had 1 P at 1.53 Å and 1 Al at 1.74 Å. At a charge of +2, it has 1 O at 1.28 Å, where O had 1 P at 1.53 Å and 1 Al at 1.74 Å (of which 1 Al is now 2.06 Å away and 1 P is now 1.87 Å away), and lies 0.9 Å off the site, and one Al atom has moved 1.4 Å off its site.", "Formation energy, not settled: 4.44 eV with the Fermi level in mid-gap (1.58 eV at the valence-band top and −1.00 eV at the conduction-band bottom), under the conditions of growth that favour the defect most, with chemical potentials, counted from the elements at 0 K, of 0.00 eV for C and −3.56 eV for O, in equilibrium with elemental C, elemental P and solid Al₂O₃ from the Materials Project. Where the energy is below zero, the defect would form until it had moved the Fermi level.", "At a charge of −1 the defect can capture a hole from the valence-band top, which frees 4.51 eV. Its luminescence isn't settled, since its levels aren't, so these numbers are only for information. The atoms then move, by 6.8 amu^½ Å in mass-weighted distance, and give 2.88 eV to phonons, so the emission peaks at 1.63 eV. Of that relaxation, 0.28 eV is the correction for the cell's size, mostly for the ions' polarisation beyond it. The motion and its forces are only those within the cell. By the forces that set off that motion, the phonons' mean energy is 32 meV, and so the Huang–Rhys factor is 92. That makes the band 0.71 eV wide at half its height in the cold, and 0.96 eV at 300 K. The two states' parabolas cross 0.23 eV up, which is the classical barrier to capture without light. Any error in HSE06's gap passes into these energies.", "At a charge of +4, +3 and +2 at least one starting structure didn't settle, or rearranged the whole cell, and is left out.", "These further numbers aren't settled. States at a charge of +4, +3 and +2 aren't counted, since the whole cell rearranged. If they are counted, then by r²SCAN's own states, at +4, +3, +2, +1, 0, −1 and −2, (+4/+2) lies 1.55 eV above the valence-band top, (+2/0) lies 2.54 eV above the valence-band top and the uncounted state at a charge of +3 misses being stable by 0.38 eV."]}, "run_times": {"this_property": ["Our DFT code, r²SCAN single point (18 atoms, 75 k-points): 11 s on 4 vCPUs (AMD EPYC).", "Our DFT code, HSE06 single point with band energies (18 atoms, 36 k-points, bands at 1 k-point): 36 s on 16 vCPUs (AMD EPYC).", "Our DFT code, r²SCAN single point with band energies (18 atoms, 108 k-points, bands at 4 k-points): 8 s on 4 vCPUs (AMD EPYC).", "Our DFT code, r²SCAN DFPT Γ-point phonons, permittivity and Born charges with their ground state (18 atoms, 75 k-points, further k-points of its own for the field's response): 34 s on 16 vCPUs (AMD EPYC).", "pydefect, finite-size charge corrections, 30 runs: 2 to 3 s each on 4 vCPUs (AMD EPYC), summing to 62 s.", "Its runs, timed or not, include those on the perfect crystal, and any on an element, but not those behind its hull of competing phases."]}}